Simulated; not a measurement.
{"step": "Al(C2H5)3Cl* + Ti(CH3)Cl2* → Al(C2H5)2Cl* + Ti(C2H5)(CH3)Cl2*", "face": "γ-TiAl(110)", "about": "Part of a network of reactions for the thermal atomic layer deposition of TiAl on itself. The slab was cut from the crystal at rev-vdW-DF2's lattice (a = 2.808, c = 4.064 Å), and is 8.4 Å thick, with its lowest 57% of atoms held and Al outermost. Its indices are those of the usual four-atom cell, whose a is √2 times that one. In rev-vdW-DF2 it had the lowest surface energy, by only 1 to 3%, of 8 endings of 5 low-index faces that aren't polar, each in its smallest cell, at chemical potentials midway between those of the film's equilibria with its two neighbouring solids. In rev-vdW-DF2's tests of this slab with Cl, CO and an adatom, a finer k-mesh than the energies' moved an energy of adsorption by up to 0.02 eV (1.3%), a wider cell (where the site was the same) by 0.02 eV (1.4%), and more held layers by 0.09 eV (6.0%), where the percentages are of those energies' mean size. The film is taken to be this form of the crystal, though it may grow in another, or be amorphous. The clean slab has no moment in rev-vdW-DF2, but r²SCAN+rVV10 has a magnetic state that is 5 meV an atom lower, which isn't used.", "method": "Plane-wave PAW DFT in our DFT code. rev-vdW-DF2 made the structures and vibrations, from starts that learned potentials proposed, and r²SCAN+rVV10, optB88-vdW and RPBE are single points on those structures. optB88-vdW is close kin to rev-vdW-DF2, so their agreement shows little, and RPBE has no dispersion, so it binds large fragments too weakly. A star marks what is adsorbed. Each fragment is alone in its cell on a clean face, where a film that grows is crowded and rough. Energies are electronic, with no zero-point energy unless they say so. The slab is Al64Ti48, with its lowest 64 atoms held, in a cell of 1.83 nm² by 30 Å, with a dipole correction. Its k-mesh is 2×2 shifted for structures and 2×2 shifted for energies, which are extrapolated from a Gaussian smearing of 0.2 eV. Each energy had a search for lower electronic states. rev-vdW-DF2's also tested for a magnet, and the other methods have spin only where it found one. Wavenumbers are with the slab held still, so by the reduced mass the stretch of a bond to one of its atoms is too low, by up to about half where that atom is much the lighter. Reactants and products are each at their lowest found, and apart, from runs that aren't among those timed here. Atoms count as bonded within 1.22 times the sum of their covalent radii plus 0.1 Å, and hollows of different stacking aren't told apart.", "search": "The learned potential PET-MAD began 18 scans and 40 guesses with the bonds half made, and refined the lowest, which it also tried at 24 other places. Another learned potential climbed from 32 copies of the lowest tops. DFT tried 2 of the lowest paths, and a lower one may exist. Moves between sites and conformers are taken to be faster than the step. One calculator jumped between all these structures, which is the likely cause of any warning on its trajectory's energy.", "known_errors": ["Against 15 barriers of small molecules on Ru, Rh, Ir and NiAl, derived from measurements (three are those of functionals that match molecular beams, one of them RPBE), the mean absolute error was 0.41 eV (46% of the mean size) in rev-vdW-DF2, 0.50 (55%) in r²SCAN+rVV10, 0.35 (39%) in optB88-vdW and 0.16 (18%) in RPBE. On average rev-vdW-DF2 put the 7 from the gas 0.56 eV (77%) too low, the 5 splittings on the surface 0.29 eV (31%) too low and the 3 recombinations 0.28 eV (22%) too high. In rev-vdW-DF2, 29 differences between them of over 0.2 eV (0.87 on average) were 58% off, and 86% had the right sign. So rev-vdW-DF2 missed our pass mark (0.2 eV and 25%, with differences under 50% off and 85% right in sign). RPBE met it. Trends between faces are barely tested. No measured case had a halogen, a precursor or a large ligand, or was on Mo or a silicide.", "In all 26 whole reactions that were checked against tabulated enthalpies (of metal halides, carbonyls and RuO₄), all four methods put the way from the gaseous precursor to the film too far uphill, by a mean 1.6 to 1.9 eV a molecule (47% to 57% of the mean size). Their spread doesn't show this error, and how it's shared among the steps is unknown.", "A random 162 steps were searched again on PET-MAD alone, about three times as hard and from another seed. In rev-vdW-DF2 its top was over 0.1 eV lower (about 14% of a typical barrier) in 24, and that much higher in 11. Only 10 of the lower ones were converged saddles that lead to the products, and those were at most 0.5 eV lower.", "As a test of the program alone, VASP made r²SCAN+rVV10 single points on the same structures for 1099 steps of smaller fragments without spin. Its barriers differed from our DFT code's by a mean 0.004 eV (0.6% of their mean size), and by at most 0.03."], "outcome": "The top is a saddle that was converged on DFT's forces, with a negative curvature along its mode. DFT relaxations from its two sides gave the structures before and after it. Those could stop at 0.05 eV/Å, so either may be a shelf and no true minimum.", "top_above_the_reactants_eV": {"rev-vdW-DF2": 0.31, "r²SCAN+rVV10": 0.23, "optB88-vdW": 0.34, "RPBE": 0.74, "range": "0.51 eV, 126% of their mean size (0.11 eV without RPBE)"}, "reaction_energy_eV": {"rev-vdW-DF2": -0.79, "r²SCAN+rVV10": -1.0, "optB88-vdW": -0.65, "RPBE": -0.31, "range": "0.69 eV, 100% of their mean size (0.35 eV without RPBE)", "signs": "agree"}, "rates": {"about": "By transition-state theory, at kT/h over the highest in free energy of the top and the two sides, with no tunnelling, diffusion or count of equivalent paths. Where two fragments meet, a constant is per site, and is to be multiplied by both coverages. The adsorbate's atoms vibrate harmonically on a rigid slab, with imaginary modes and those under 50 cm⁻¹ raised to that, which understates the entropy of what is loosely bound.", "°C": [200, 300, 400], "forward": {"rev-vdW-DF2_zero_point_change_to_the_top_eV": 0.04, "rev-vdW-DF2_prefactor_over_the_top_at_300_°C_per_s": "2.7e+11", "log10_rate_constant_per_s": {"rev-vdW-DF2": [7.7, 8.4, 8.8], "r²SCAN+rVV10": [8.6, 9.1, 9.4], "optB88-vdW": [7.4, 8.1, 8.6], "RPBE": [3.2, 4.6, 5.6], "range": [5.4, 4.5, 3.8], "range_without_RPBE": [1.2, 1.0, 0.8]}}, "backward": {"rev-vdW-DF2_zero_point_change_to_the_top_eV": 0.01, "rev-vdW-DF2_prefactor_over_the_top_at_300_°C_per_s": "9.1e+12", "log10_rate_constant_per_s": {"rev-vdW-DF2": [1.1, 3.2, 4.6], "r²SCAN+rVV10": [-0.3, 2.0, 3.7], "optB88-vdW": [2.3, 4.2, 5.5], "RPBE": [1.6, 3.6, 5.0], "range": [2.6, 2.2, 1.8], "range_without_RPBE": [2.6, 2.2, 1.8]}}}, "in_rev-vdW-DF2": {"apart": {"Al(C2H5)3Cl*": "C to 1 Al; Cl to 1 Al", "Ti(CH3)Cl2*": "Ti to 4 Al and 1 Ti; C to 1 Al; Cl to 1 Al (×2)", "Al(C2H5)2Cl*": "Al to 4 Al and 1 Ti; C to 1 Al; Cl to 1 Al", "Ti(C2H5)(CH3)Cl2*": "Ti to 4 Al and 1 Ti; C to 1 Al (×2); Cl to 1 Al (×2)"}, "along_the_path": {"before": {"eV_against_the_top_on_the_structures_mesh": -0.19, "parting_Al1–C2_Å": 2.04, "forming_C2–Ti24_Å": 2.9, "bonded": "Cl to 1 Al (×3); Ti to 4 Al and 1 Ti; C to 1 Al"}, "top": {"eV_against_the_top_on_the_structures_mesh": 0.0, "parting_Al1–C2_Å": 2.51, "forming_C2–Ti24_Å": 2.31, "bonded": "Cl to 1 Al (×3); Ti to 4 Al and 1 Ti; C to 1 Al"}, "after": {"eV_against_the_top_on_the_structures_mesh": -0.15, "parting_Al1–C2_Å": 3.36, "forming_C2–Ti24_Å": 2.39, "bonded": "C to 1 Al (×2); Ti to 4 Al and 1 Ti; Cl to 1 Al (×2)"}}, "at_the_top": {"bonds_to_the_slab_Å": {"Cl23–Al(s)": [2.65], "Ti24–Ti(s)": [2.77], "Ti24–Al(s)": [2.77, 2.92, 2.93, 2.95], "C25–Al(s)": [2.15], "Cl29–Al(s)": [2.34], "Cl30–Al(s)": [2.37]}, "own_bonds_Å": {"Al1–C2": 2.51, "C2–C5": 1.53, "Al1–C9": 1.97, "C9–C12": 1.54, "Al1–C16": 1.97, "C16–C19": 1.54, "Al1–Cl23": 2.24, "C2–Ti24": 2.31, "Ti24–C25": 2.35, "Ti24–Cl29": 2.49, "Ti24–Cl30": 2.46}, "bader_charge_e": -1.7, "bader_charges_e": {"Al1": 2.23, "C2": -0.55, "C5": -0.01, "C9": -0.67, "C12": 0.02, "C16": -0.66, "C19": 0.04, "Cl23": -0.86, "Ti24": 1.24, "C25": -0.72, "Cl29": -0.78, "Cl30": -0.77}, "work_function_eV": {"clean": 4.27, "with_it": 4.2}, "d_band_centre_of_the_bonded_atoms_when_clean_eV": 1.13, "largest_move_of_a_slab_atom_Å": 0.17, "wavenumbers_cm-1": "27i 34 40 45 58 70 76 81 94 96 112 121 128 134 140 153 158 170 179 185 196 203 205 226 237 245 269 272 279 283 301 317 337 364 396 535 539 589 628 634 643 657 820 871 902 912 931 940 969 974 986 1038 1166 1168 1183 1193 1216 1220 1342 1359 1368 1370 1375 1380 1396 1398 1420 1442 1446 1452 1454 1460 2808 2862 2883 2904 2906 2914 2925 2930 2935 2938 2942 2965 2973 2984 2985 2994 3011 3046", "structure_Å": "Al1 0.00 0.00 3.85; C2 -1.64 1.48 2.66; H3 -1.11 0.62 2.17; H4 -2.25 1.14 3.52; C5 -0.84 2.74 2.98; H6 -1.50 3.61 3.00; H7 -0.31 2.70 3.94; H8 -0.07 2.94 2.21; C9 -0.26 -1.92 3.46; H10 -1.12 -2.31 4.02; H11 -0.49 -2.05 2.38; C12 1.01 -2.73 3.79; H13 1.86 -2.41 3.18; H14 1.30 -2.63 4.85; H15 0.86 -3.81 3.60; C16 0.00 0.73 5.68; H17 -0.14 -0.14 6.34; H18 -0.90 1.35 5.84; C19 1.25 1.51 6.10; H20 1.41 2.41 5.48; H21 1.20 1.85 7.15; H22 2.16 0.90 6.00; Cl23 1.74 0.70 2.62; Ti24 -3.67 1.33 1.56; C25 -3.51 -0.89 2.30; H26 -2.49 -1.26 2.51; H27 -3.84 -0.30 3.17; H28 -4.19 -1.76 2.35; Cl29 -5.99 0.96 2.39; Cl30 -4.01 3.59 2.45; Al(s) 0.98 0.60 0.08; Ti(s) -3.70 1.38 -1.21; Al(s) -6.07 0.54 0.09; Al(s) -3.61 3.91 0.14; Al(s) -3.73 -1.07 0.17; Al(s) -1.36 2.24 0.03"}}, "notes": ["Whatever has over nine atoms other than H is in a wider cell than the rest. Each energy is taken against its own cell's clean slab."], "doubts": ["Some of these results are doubtful; see the notes after them."], "notes_on_the_results": {"doubts": ["Ti(CH3)Cl2* has a moment, but r²SCAN+rVV10 would make the whole slab a magnet. So that method ran without spin, and its energy includes rev-vdW-DF2's change with spin, of -0.01 eV.", "Ti(CH3)Cl2* has a moment in RPBE that differs from rev-vdW-DF2's by over 2 μB, so that energy may include the slab's own magnetism."]}, "run_times": ["a search for a fragment's poses with the learned potential PET-MAD (135 atoms): 1,259 s on 16 vCPUs (AMD EPYC).", "a search for a step's saddles with the learned potential PET-MAD (142 atoms): 3,809 s on 16 vCPUs (AMD EPYC).", "rev-vdW-DF2 search for a saddle and its ends in our DFT code, with the learned potential PET-MAD choosing the steps (142 atoms): 1,734 s on 16 vCPUs (Intel Xeon).", "rev-vdW-DF2 relaxation of a slab in our DFT code (112 atoms): 58 s on 16 vCPUs (AMD EPYC).", "rev-vdW-DF2 single point on a slab in our DFT code, with a search for lower electronic states, 3 runs (112 to 142 atoms): 33 to 2,386 s each on 16 vCPUs (AMD EPYC, Intel Xeon).", "r²SCAN+rVV10 single point on a slab in our DFT code, with a search for lower electronic states, 2 runs (112 to 142 atoms): 129 to 212 s each on 16 vCPUs (AMD EPYC).", "optB88-vdW single point on a slab in our DFT code, with a search for lower electronic states, 2 runs (112 to 142 atoms): 51 to 197 s each on 16 vCPUs (AMD EPYC, Intel Xeon).", "RPBE single point on a slab in our DFT code, with a search for lower electronic states, 2 runs (112 to 142 atoms): 94 to 126 s each on 16 vCPUs (AMD EPYC, Intel Xeon).", "searches for saddles and their ends with a learned potential, and not DFT (142 atoms): 42 s on one shared H100.", "rev-vdW-DF2 force constants of an adsorbate by finite differences in our DFT code, 5 runs (142 atoms): 1,388 to 2,334 s each on 16 vCPUs (AMD EPYC, Intel Xeon)."]}